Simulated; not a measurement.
{"formula": "Cu2MnHfS4", "space_group": "I-42m", "property": "effective masses", "method": {"name": "r²SCAN without spin–orbit coupling or phonons, as the bare bands' conductivity masses, averaged over each edge's carriers at 300 K", "program": "The DFT code and BoltzTraP2 26.3.1", "known_error": "We have no test on magnets, whose masses depend strongly on the functional."}, "notes": ["A carrier's mass is the harmonic mean over directions.", "The distance to the next band is the least at one k-point, among the states within 0.1 eV of the edge.", "The masses are averaged over magnetic domains.", "Spin–orbit coupling splits a degenerate valence top, and can make the holes' density-of-states mass lighter.", "The moments are held in their order, which a real crystal may have lost at 300 K. Another order, even of nearly the same energy, can halve or double a heavy mass.", "The remaining notes are on the crystal's structure and ground state.", "r²SCAN can choose the wrong magnetic order, or give one to a crystal that really has none."], "caution": "The crystal's structure or ground state is in some doubt; see the notes after the results.", "values": {"electron_mass_mₑ": 1.5, "electron_masses_by_direction_mₑ": {"in the ab plane": 1.5, "along c": 1.5}, "electron_density_of_states_mass_mₑ": 2.0, "effective_density_of_conduction_states_at_300_K_per_cm3": 7e+19, "distance_to_the_next_conduction_band_of_its_spin_eV": 0.09, "hole_mass_mₑ": 2.7, "hole_masses_by_direction_mₑ": {"in the ab plane": 2.3, "along c": 4.0}, "hole_density_of_states_mass_mₑ": 4.9, "effective_density_of_valence_states_at_300_K_per_cm3": 2.8e+20, "distance_to_the_next_valence_band_of_its_spin_eV": 0.0}, "structure": {"cell": {"a": 5.499, "c": 10.683}, "sites": [["Cu", "4d", 0, 0.5, 0.25], ["Mn", "2a", 0, 0, 0], ["Hf", "2b", 0, 0, 0.5], ["S", "8i", 0.2499, 0.2499, 0.1326]], "relaxed_in": "r²SCAN", "starting_structure": "a calculated one from the Alexandria database"}, "ground_state": {"method": "r²SCAN", "program": "dft", "energy_above_hull_meV_per_atom": 62, "magnetic_order": "antiferromagnetic"}, "notes_on_the_results": {"notes": ["Two bands of one spin meet at the valence top, to within 5 meV.", "The magnetic cell is twice as large as the crystal's primitive cell. That folds the bands, so the next band can be the same one, brought from another wavevector.", "The remaining notes are on the crystal's structure and ground state.", "Without a U, the gap in r²SCAN of a compound with moments on an open d shell can be several times too narrow."]}, "run_times": {"this_property": ["r²SCAN single point with band energies, 7 runs (16 atoms, 128 k-points, spin-polarised): from 19 s (bands at 1 k-point) to 2.2 min (bands at 320 k-points) on 16 vCPUs (AMD EPYC), summing to 7.6 min.", "BoltzTraP2, band interpolation and Boltzmann transport (16 atoms, 18 bands, 534 irreducible k-points): 20 s on 4 vCPUs (AMD EPYC).", "Together these used 2.0 vCPU-hours."]}}